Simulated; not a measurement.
{"formula": "Bi2Cu2ScO4S2", "space_group": "I4/mmm", "property": "electric field gradients and quadrupole couplings", "method": {"name": "r²SCAN+rVV10", "program": "dft", "known_error": "In our tests on 74 crystals, 83 quadrupole couplings of various elements lay typically 10% from the measured ones, and within 25% four times in five, though small ones can be far off."}, "notes": ["The gradients are for atoms at rest. Vzz is the tensor's principal value of largest size. A coupling is the size of eQVzz/h, for the isotope's tabulated quadrupole moment Q (Stone, IAEA, INDC(NDS)-0833, 2021, and for Bi arXiv:2503.19488). The gradients are calculated with harder PAW data than usual, which can change the gradients at elements other than Bi by about a tenth.", "Spin–orbit coupling is left out, which can move the gradients at and beside Bi. In our tests it moved some heavy elements' by next to nothing, and Bi's in Bi₂Se₃ by over half.", "The remaining notes are on the crystal's structure and ground state.", "r²SCAN binds monovalent Cu in oxides too weakly against divalent Cu and the metal, by about 0.1 eV for each Cu atom in our test against measurement. So it makes Cu₂O unstable against CuO and Cu, though the real one is stable."], "caution": "Some of these results are doubtful; see the notes after them.", "values": {"sites": {"Bi": {"Vzz_1e21_V_per_m2": -29.5, "asymmetry": 0.0, "Vzz_axis": "along c", "isotope": "209Bi", "quadrupole_coupling_size_MHz": 301, "highest_NQR_line_MHz": 50.2}, "Cu": {"Vzz_1e21_V_per_m2": 2.87, "asymmetry": 0.0, "isotope": "63Cu", "quadrupole_coupling_size_MHz": 15.3, "highest_NQR_line_MHz": 7.64}, "Sc": {"Vzz_1e21_V_per_m2": 0.04}, "O": {"Vzz_1e21_V_per_m2": -4.78, "asymmetry": 0.85, "isotope": "17O", "quadrupole_coupling_size_MHz": 2.96, "highest_NQR_line_MHz": 0.802}, "S": {"Vzz_1e21_V_per_m2": -3.25, "asymmetry": 0.0, "isotope": "33S", "quadrupole_coupling_size_MHz": 5.46, "highest_NQR_line_MHz": 2.73}}}, "structure": {"cell": {"a": 3.742, "c": 23.57}, "sites": [["Bi", "4e", 0, 0, 0.397], ["Cu", "4d", 0, 0.5, 0.25], ["Sc", "2a", 0, 0, 0], ["O", "8g", 0, 0.5, 0.0539], ["S", "4e", 0, 0, 0.1913]], "relaxed_in": "r²SCAN+rVV10", "starting_structure": "a calculated one from the Alexandria database"}, "ground_state": {"method": "r²SCAN+rVV10", "program": "dft", "energy_above_hull_meV_per_atom": 39, "magnetic_order": "none"}, "notes_on_the_results": {"notes": ["By Löwdin's projections, Bi's p orbital along the axis of Vzz holds 0.70 electrons, and the two across it 0.56 each on average. These counts move charge from anions to cations, so they compare only between sites with like neighbours, and to about 0.03 electron. In our tests an imbalance of under 0.2 electron followed the gradient poorly.", "At Cu, Sc, O and S, a coarser mesh of k-points may change the gradient by up to a quarter, or by 0.04 × 10²¹ V/m² where it is small.", "At Sc the asymmetry comes out as 0.00, and 45Sc's coupling and highest NQR line as 0.207 and 0.044 MHz. Only Vzz is given as a value, and it shows only that the gradient is near zero, since in a metal so small a one may be mostly the k-mesh's noise.", "Where the asymmetry is near 1, Vzz's sign and axis say little.", "The remaining notes are on the crystal's structure and ground state.", "The ground state's Fermi level lies about 0.3 eV below a gap of about 1.2 eV, with 1 hole between them for every 11 atoms."]}, "run_times": {"this_property": ["r²SCAN+rVV10 single point with electric field gradients, 2 runs (11 atoms, 800 eV cutoff): 22 s (675 k-points) and 36 s (1,152 k-points) on 16 vCPUs (AMD EPYC).", "r²SCAN+rVV10 single point (11 atoms, 675 k-points): 9 s on 16 vCPUs (AMD EPYC).", "Together these used 18 vCPU-minutes."]}}